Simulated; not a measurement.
{"material": "amorphous Zr₅₈Si₄₂ oxide", "family": "amorphous high-κ oxides", "design": {"base": "Zr", "second": "Si", "second_percent": 42, "third": null, "third_percent": 0, "fourth": null, "fourth_percent": 0, "nitrogen": 0}, "nominal_atomic_percent": {"O": 66.67, "Si": 14.0, "Zr": 19.33}, "method": "One cell of this glass, which learned potentials quenched from the melt and DFT then relaxed. One cell's values scatter about the glass's. Springs kept the hot anions from pairing. So fast a quench leaves more disorder than a real glass has, and the composition may really crystallise or unmix. VASP then calculated the cells in r²SCAN+rVV10 at one k-point, without spin. A cell counts as relaxed if no force is over 0.15 eV/Å. A learned potential proposes how the ions follow a strain or a field, and directions in which it slides are pinned. That can leave one cell's modulus a fifth too high. The moduli are Voigt's averages, an upper bound. Neighbours are counted within 1.32 times the cation's usual distance to its three nearest anions, and their means are over the cations. The mean bond length averages each kind of bond's median. The formation energy is from the elements' crystals and molecules, whose runs had their own cutoff and k-meshes, with no correction. The electrons' responses are plain r²SCAN's. The spectrum is of independent electrons on a finer mesh, with the empty bands raised by HSE06's shift. Tauc's line is fitted where α is 30,000 to 200,000 per cm, and no gap is given where it ends well below the cells' lowest transitions. The index is at 633 nm, from ε∞ in a finite field, with that spectrum's dispersion.", "check_against_measurements": {"summary": "Against measurements on dense films and bulk glasses of oxides and oxynitrides, this method's mean error, and its root-mean-square error in a change, were: density 1% low and 5% (45 cases); Young's modulus 18% low and 21% (29 cases); index 1% high and 3% (34 cases); dielectric constant κ 3% low and 37% (76 cases); Tauc gap 13% low and 23% (31 cases, and 1 with no value). Over amorphous materials of all sorts, they were 1% high and 2% for 50 bond lengths, and 1% high and 13% for 53 coordination numbers. No formation energy or thermal conductivity was compared.", "properties": {"density": {"bar": "met", "least_change_taken_as_resolved": "12%"}, "Young's modulus": {"bar": "missed, with an error in a change of 21% (23% among films), against a bar of 11% and 64% for predicting no change", "least_change_taken_as_resolved": "26%"}, "refractive index": {"bar": "missed, with an error in a change of 4.1% among films, against a bar of 3.5% and 19% for predicting no change", "least_change_taken_as_resolved": "7%"}, "dielectric constant κ": {"bar": "missed, with an error in a change of 37% (45% among films), against a bar of 15% and 90% for predicting no change", "least_change_taken_as_resolved": "57%"}, "Tauc gap": {"bar": "missed, with an error in a change of 23%, against a bar of 9% and 39% for predicting no change", "least_change_taken_as_resolved": "26%"}, "mean bond length": {"bar": "missed, with an error in a change of 2.7% among films, against a bar of 2% and 22% for predicting no change", "least_change_taken_as_resolved": "4%"}, "mean coordination number": {"bar": "missed, with an error in a change of 13% (15% among films), against a bar of 10% and 69% for predicting no change", "least_change_taken_as_resolved": "17%"}}}, "known_limit": "In the comparison with measurements, five of nine films with much La or Zr had a calculated κ of 1.6 to 1.8 times the measured one, though two of LaLuO₃ had a third too little. So a rise in κ that comes from adding either may not be real.", "atoms_in_the_cell": {"O": 66, "Si": 14, "Zr": 19}, "density_g_per_cm3": 3.962, "youngs_modulus_gpa": 70.117, "mean_coordination": 5.182, "mean_bond_length_angstrom": 1.961, "formation_energy_ev_per_atom": -3.304, "static_dielectric_constant": 12.228, "refractive_index": 1.863, "tauc_gap_ev": 5.532, "bulk_modulus_gpa": 44.754, "shear_modulus_gpa": 28.299, "electronic_dielectric_constant": 3.378, "hse06_gap_between_levels_at_gamma_ev": 5.498, "failures": [], "structure_from_the_learned_potential": {"cubic_cell_side_angstrom": 11.081, "positions_angstrom": {"O": [[5.657, 9.055, 6.64], [3.703, 5.861, 2.928], [9.857, 10.753, 5.411], [3.332, 5.11, 7.812], [3.606, 8.929, 4.732], [7.92, 5.783, 6.841], [5.878, 5.171, 8.074], [4.297, 0.142, 8.538], [2.178, 9.836, 2.778], [1.247, 7.064, 3.36], [1.589, 2.58, 7.274], [2.218, 11.002, 6.271], [10.335, 6.31, 5.134], [2.94, 8.995, 7.732], [4.022, 1.694, 11.02], [1.811, 1.295, 3.723], [6.552, 9.385, 9.747], [10.874, 2.648, 2.592], [1.426, 6.544, 6.392], [4.218, 3.685, 2.035], [8.9, 0.331, 11.049], [7.296, 6.797, 2.371], [9.787, 7.583, 3.028], [7.77, 9.299, 2.993], [8.809, 4.159, 1.374], [1.385, 6.894, 9.359], [0.083, 2.848, 5.132], [8.132, 5.002, 4.286], [10.202, 7.002, 7.608], [8.259, 0.514, 8.673], [8.612, 1.839, 4.657], [5.325, 7.374, 0.46], [10.324, 8.621, 9.665], [5.831, 5.832, 4.905], [4.177, 7.495, 9.283], [7.794, 6.147, 9.607], [1.757, 0.112, 8.781], [6.449, 3.195, 3.511], [6.527, 10.906, 1.051], [8.217, 1.443, 2.275], [10.851, 4.529, 7.1], [10.502, 2.913, 10.496], [4.567, 2.85, 8.171], [8.177, 8.235, 0.378], [10.001, 2.046, 7.458], [2.046, 3.854, 3.624], [4.487, 4.481, 10.161], [2.653, 7.526, 0.696], [0.37, 9.025, 1.04], [10.574, 5.041, 2.95], [7.69, 7.576, 4.853], [5.032, 11.019, 3.9], [10.725, 10.836, 2.674], [1.784, 4.662, 1.172], [6.413, 4.839, 1.057], [4.135, 1.594, 5.51], [3.992, 9.527, 10.781], [0.42, 9.304, 7.348], [6.858, 1.755, 6.574], [8.077, 3.786, 8.692], [7.241, 10.785, 5.038], [5.149, 8.45, 2.813], [10.259, 6.013, 0.308], [8.892, 9.395, 7.774], [1.563, 0.247, 0.733], [7.125, 2.206, 10.988]], "Si": [[10.996, 6.049, 6.566], [0.897, 10.333, 1.814], [7.659, 0.949, 0.838], [1.78, 10.117, 7.559], [0.957, 2.646, 3.769], [8.231, 7.76, 3.308], [2.84, 4.54, 2.387], [10.853, 6.464, 3.617], [7.46, 5.23, 8.312], [10.245, 8.543, 8.012], [4.553, 4.406, 8.541], [0.115, 2.972, 6.774], [3.96, 7.854, 10.86], [7.378, 5.985, 5.344]], "Zr": [[3.325, 1.599, 7.333], [8.557, 0.586, 6.642], [2.998, 0.179, 10.454], [5.769, 5.038, 2.989], [5.253, 3.209, 0.296], [3.057, 11.005, 4.406], [3.054, 7.919, 3.062], [2.617, 6.913, 7.904], [8.089, 6.023, 0.481], [6.165, 1.568, 4.815], [9.054, 11.043, 3.684], [8.948, 2.245, 9.489], [8.848, 3.387, 3.311], [5.001, 9.369, 8.443], [6.425, 8.893, 1.168], [10.882, 4.087, 0.982], [8.472, 9.772, 9.82], [5.819, 9.264, 4.643], [0.515, 7.464, 11.005]]}}, "structure_relaxed_by_dft": {"cubic_cell_side_angstrom": 11.008, "positions_angstrom": {"O": [[5.688, 8.951, 6.586], [3.664, 5.833, 2.92], [9.847, 10.698, 5.341], [3.294, 4.999, 7.656], [3.606, 8.863, 4.72], [7.826, 5.912, 6.791], [5.824, 5.11, 7.975], [4.307, 0.099, 8.519], [2.163, 9.773, 2.788], [1.222, 6.99, 3.284], [1.592, 2.532, 7.303], [2.224, 10.942, 6.269], [10.228, 6.332, 5.1], [2.983, 8.917, 7.682], [3.967, 1.696, 10.963], [1.81, 1.279, 3.655], [6.558, 9.328, 9.723], [10.748, 2.603, 2.582], [1.43, 6.469, 6.284], [4.144, 3.681, 1.968], [8.776, 0.283, 0.079], [7.238, 6.744, 2.37], [9.733, 7.57, 2.943], [7.689, 9.302, 2.869], [8.701, 4.107, 1.368], [1.426, 6.809, 9.264], [0.103, 2.77, 5.119], [8.003, 5.03, 4.283], [10.16, 6.899, 7.595], [8.268, 0.469, 8.674], [8.517, 1.851, 4.665], [5.419, 7.204, 0.426], [10.313, 8.519, 9.624], [5.739, 6.038, 4.841], [4.223, 7.384, 9.18], [7.692, 6.179, 9.523], [1.768, 0.03, 8.805], [6.344, 3.235, 3.576], [6.296, 10.944, 1.033], [8.03, 1.47, 2.303], [10.773, 4.471, 7.029], [10.407, 2.878, 10.409], [4.577, 2.798, 8.33], [8.121, 8.206, 0.41], [9.929, 2.0, 7.419], [1.991, 3.845, 3.575], [4.364, 4.612, 10.111], [2.718, 7.376, 0.681], [0.473, 8.922, 0.984], [10.432, 4.986, 2.965], [7.683, 7.654, 4.774], [5.018, 10.957, 3.893], [10.628, 10.741, 2.587], [1.705, 4.727, 1.141], [6.35, 4.781, 1.058], [4.117, 1.61, 5.517], [4.113, 9.361, 10.804], [0.461, 9.185, 7.29], [6.794, 1.617, 6.621], [8.063, 3.833, 8.557], [7.231, 10.678, 4.996], [5.079, 8.43, 2.72], [10.142, 5.952, 0.292], [8.861, 9.299, 7.726], [1.598, 0.256, 0.737], [7.065, 2.229, 10.864]], "Si": [[10.922, 5.986, 6.502], [0.909, 10.251, 1.783], [7.51, 0.976, 0.845], [1.801, 10.023, 7.537], [0.929, 2.612, 3.732], [8.18, 7.779, 3.202], [2.781, 4.541, 2.341], [10.748, 6.431, 3.577], [7.399, 5.263, 8.225], [10.211, 8.443, 7.975], [4.494, 4.396, 8.503], [0.126, 2.909, 6.754], [4.032, 7.666, 10.777], [7.299, 6.09, 5.291]], "Zr": [[3.353, 1.597, 7.35], [8.524, 0.503, 6.627], [3.07, 0.101, 10.437], [5.706, 5.052, 2.977], [5.173, 3.241, 0.218], [3.046, 10.949, 4.401], [3.034, 7.871, 3.045], [2.633, 6.838, 7.781], [7.977, 6.02, 0.468], [6.154, 1.546, 4.811], [8.989, 11.0, 3.635], [8.84, 2.263, 9.405], [8.734, 3.407, 3.317], [5.041, 9.262, 8.384], [6.304, 8.918, 1.072], [10.752, 4.034, 0.972], [8.504, 9.683, 9.816], [5.8, 9.164, 4.588], [0.598, 7.299, 10.962]]}}, "run_times": ["melt and quench on the learned potential PET-MAD-S 1.6 (with VASP's single points, to correct its pressure), 6 runs (99 to 102 atoms): 4,792 to 7,466 s each on 4 vCPUs (AMD EPYC).", "r²SCAN+rVV10 relaxation in VASP, 6 runs (99 to 102 atoms): 285 to 832 s each on 16 vCPUs (AMD EPYC, Intel Xeon).", "r²SCAN response to a field in VASP, 4 runs (99 to 102 atoms): 1,248 to 2,572 s each on 16 vCPUs (AMD EPYC).", "r²SCAN+rVV10 force constants in VASP, 4 runs (99 to 102 atoms): 447 to 760 s each on 16 vCPUs (AMD EPYC, Intel Xeon).", "r²SCAN+rVV10 elastic constants in VASP, 6 runs (99 to 102 atoms): 599 to 1,340 s each on 16 vCPUs (AMD EPYC, Intel Xeon).", "HSE06 levels in VASP, 4 runs (99 to 102 atoms): 155 to 342 s each on 16 vCPUs (AMD EPYC).", "r²SCAN optical spectrum in VASP, 4 runs (99 to 102 atoms): 582 to 1,940 s each on 16 vCPUs (AMD EPYC)."]}